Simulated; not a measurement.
{"formula": "CaAg3Au", "space_group": "I4mm", "property": "Bader charges", "method": {"name": "r²SCAN, with Bader's analysis of the density", "program": "our DFT code", "known_error": "In our tests on over 100 crystals, our DFT code's and VASP's mean charges of an element differed by 0.01 e in the median, and by about 0.3 e at most, in perchlorates, where our DFT code's match a calculation with all the electrons."}, "notes": ["Sites are numbered by element in the order of the structure's list, and are given only where an element's atoms differ by 0.05 e or more.", "A Bader charge is not an oxidation state: in a salt it's usually smaller, and in an alloy it also counts how the atoms share the space.", "Our own script averages the atoms' charges, and gives any maximum of the density on a bond between two like atoms of a non-metal or metalloid to those atoms.", "Electrons between the atoms, as in an electride, count as an atom's unless the density has a maximum there.", "The values leave out spin–orbit coupling."], "values": {"mean_charges_e": {"Ca": 1.46, "Ag": -0.18, "Au": -0.92}, "charges_of_unlike_sites_e": {"Ag1": -0.42, "Ag2": -0.06}, "mean_basin_volumes_Å3": {"Ca": 14.6, "Ag": 21.8, "Au": 27.3}}, "structure": {"cell": {"a": 4.036, "c": 13.188}, "sites": [["Ca", "2a", 0, 0, 0], ["Ag", "2a", 0, 0, 0.3835], ["Ag", "4b", 0, 0.5, 0.2372], ["Au", "2a", 0, 0, 0.5872]], "relaxed_in": "r²SCAN", "starting_structure": "a calculated one from the Alexandria database"}, "ground_state": {"method": "r²SCAN", "program": "our DFT code", "energy_above_hull_meV_per_atom": 79, "magnetic_order": "none"}, "run_times": {"this_property": ["Our DFT code, r²SCAN single point with Bader charges (5 atoms, 800 k-points): 30 s on 4 vCPUs (Intel Xeon)."]}}